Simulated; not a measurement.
{"formula": "Cs2CeGe3O9", "space_group": "P6_3/m", "property": "band gap", "method": {"name": "HSE06, without phonons or spin–orbit coupling, but for the values that name the coupling", "program": "dft", "known_error": "In our three tests on gaps that end in an empty f level, HSE06 without spin–orbit coupling lay 0 to 1.1 eV above the measured optical gap."}, "values": {"band_gap_eV": 4.31, "gap_type": "direct", "valence_top_at": "M", "conduction_bottom_at": "M", "least_direct_gap_eV": 4.31, "band_gap_with_spin_orbit_eV": 4.23}, "structure": {"cell": {"a": 7.529, "c": 11.065}, "sites": [["Cs", "4f", "1/3", "2/3", 0.0593], ["Ce", "2b", 0, 0, 0], ["Ge", "6h", 0.3872, 0.1368, 0.25], ["O", "6h", 0.4901, 0.4062, 0.25], ["O", "12i", 0.0334, 0.7747, 0.6163]], "relaxed_in": "r²SCAN", "starting_structure": "a guess, made by putting other elements into another crystal's structure, and relaxing or resizing it with learned potentials"}, "ground_state": {"method": "r²SCAN", "program": "dft", "energy_above_hull_meV_per_atom": 0, "band_gap_eV": 2.62, "magnetic_order": "none"}, "notes_on_the_results": {"notes": ["The gap with spin–orbit coupling is HSE06's, less the 0.08 eV that the coupling takes from the gap in r²SCAN on this structure."]}, "run_times": {"this_property": ["HSE06 single point with band energies (30 atoms, 18 k-points, bands at 2 k-points): 3.2 min on 16 vCPUs (Intel Xeon).", "r²SCAN+SOC single point with band energies (30 atoms, 18 k-points, with a search for the band edges over many further k-points): 42 s on 16 vCPUs (Intel Xeon).", "Together these used 62 vCPU-minutes.", "Of these, the runs added for a study of the band edges with spin–orbit coupling (methods run: r²SCAN+SOC) used 11 vCPU-minutes.", "A calculation may also rest on runs that weren't added for it."]}}